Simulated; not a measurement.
{"formula": "KTaB2O6", "space_group": "Pmn2_1", "property": "infrared spectrum", "method": {"name": "r²SCAN, from the harmonic vibrations at Γ and the Born charges", "program": "dft", "known_error": "In our tests of r²SCAN on 200 measured infrared and Raman lines of 41 crystals, half of the frequencies were within 1.6% and nine in ten within 7%, soft ones worst, but no intensity was compared with a measurement."}, "notes": ["By symmetry, the optical modes are 13A2, seen in Raman spectra alone; and 16A1 + 12B1 + 16B2, seen in both Raman and infrared spectra.", "Only a few kinds of bond are examined in naming a mode's motion, so it may also stretch others.", "The lines are at their harmonic, transverse frequencies, and a negative one is imaginary. Stability away from Γ wasn't calculated. Intensities are areas, averaged over directions and for a mole of the formula as it's written. A relative one has the largest as 100, and is null where symmetry forbids the line. Brackets give the direction of the field that is absorbed. Only the main shares of the kinetic energy are given.", "The values leave out spin–orbit coupling.", "The remaining notes are on the crystal's structure and ground state.", "In a wide-gap oxide of Ti, V, Nb, Ta, Mo or W, the gap in r²SCAN is typically 0 to 15% below the measured edge of absorption, by our tests."], "caution": "Some of these results are doubtful; see the notes after them.", "values": {"infrared_active_lines": 44, "strongest_line_cm-1": 1329, "its_intensity_km_per_mol": 3318, "total_intensity_km_per_mol": 13092, "highest_polar_longitudinal_frequency_cm-1": 1536, "lines": [{"frequency_cm-1": -13, "symmetry": "A2", "relative_intensity": null, "raman_active": true, "kinetic_energy": "O 66%"}, {"frequency_cm-1": 58, "symmetry": "B2 (∥ b)", "relative_intensity": 0, "raman_active": true, "kinetic_energy": "K 83%"}, {"frequency_cm-1": 59, "symmetry": "A1 (∥ c)", "relative_intensity": 0, "raman_active": true, "kinetic_energy": "K 97%"}, {"frequency_cm-1": 84, "symmetry": "A2", "relative_intensity": null, "raman_active": true, "kinetic_energy": "K 81%"}, {"frequency_cm-1": 86, "symmetry": "A1 (∥ c)", "relative_intensity": 0, "raman_active": true, "kinetic_energy": "Ta 60%, K 27%"}, {"frequency_cm-1": 90, "symmetry": "B2 (∥ b)", "relative_intensity": 0, "raman_active": true, "kinetic_energy": "K 92%"}, {"frequency_cm-1": 93, "symmetry": "B1 (∥ a)", "relative_intensity": 2, "raman_active": true, "kinetic_energy": "K 86%"}, {"frequency_cm-1": 94, "symmetry": "A1 (∥ c)", "relative_intensity": 1, "raman_active": true, "kinetic_energy": "K 62%, Ta 25%"}, {"frequency_cm-1": 109, "symmetry": "A1 (∥ c)", "relative_intensity": 0, "raman_active": true, "kinetic_energy": "O 71%"}, {"frequency_cm-1": 114, "symmetry": "B2 (∥ b)", "relative_intensity": 1, "raman_active": true, "kinetic_energy": "O 73%"}, {"frequency_cm-1": 136, "symmetry": "B2 (∥ b)", "relative_intensity": 0, "raman_active": true, "kinetic_energy": "Ta 57%, O 39%"}, {"frequency_cm-1": 146, "symmetry": "A2", "relative_intensity": null, "raman_active": true, "kinetic_energy": "O 56%, Ta 35%"}, {"frequency_cm-1": 158, "symmetry": "A2", "relative_intensity": null, "raman_active": true, "kinetic_energy": "O 82%"}, {"frequency_cm-1": 161, "symmetry": "B1 (∥ a)", "relative_intensity": 0, "raman_active": true, "kinetic_energy": "O 82%"}, {"frequency_cm-1": 186, "symmetry": "B1 (∥ a)", "relative_intensity": 0, "raman_active": true, "kinetic_energy": "O 90%", "motion": "turns B₂O₅ groups"}, {"frequency_cm-1": 199, "symmetry": "B2 (∥ b)", "relative_intensity": 14, "raman_active": true, "kinetic_energy": "O 72%, Ta 23%"}, {"frequency_cm-1": 212, "symmetry": "A1 (∥ c)", "relative_intensity": 0, "raman_active": true, "kinetic_energy": "O 90%", "motion": "shifts B₂O₅ groups"}, {"frequency_cm-1": 237, "symmetry": "B1 (∥ a)", "relative_intensity": 0, "raman_active": true, "kinetic_energy": "O 96%", "motion": "bends B₂O₅ groups"}, {"frequency_cm-1": 238, "symmetry": "B2 (∥ b)", "relative_intensity": 0, "raman_active": true, "kinetic_energy": "O 88%"}, {"frequency_cm-1": 241, "symmetry": "A1 (∥ c)", "relative_intensity": 0, "raman_active": true, "kinetic_energy": "O 94%"}, {"frequency_cm-1": 262, "symmetry": "B1 (∥ a)", "relative_intensity": 14, "raman_active": true, "kinetic_energy": "O 73%, Ta 23%"}, {"frequency_cm-1": 271, "symmetry": "A1 (∥ c)", "relative_intensity": 10, "raman_active": true, "kinetic_energy": "O 80%, Ta 18%"}, {"frequency_cm-1": 272, "symmetry": "A2", "relative_intensity": null, "raman_active": true, "kinetic_energy": "O 77%, Ta 20%"}, {"frequency_cm-1": 284, "symmetry": "A1 (∥ c)", "relative_intensity": 8, "raman_active": true, "kinetic_energy": "O 80%, Ta 15%"}, {"frequency_cm-1": 294, "symmetry": "A2", "relative_intensity": null, "raman_active": true, "kinetic_energy": "O 95%"}, {"frequency_cm-1": 304, "symmetry": "B2 (∥ b)", "relative_intensity": 0, "raman_active": true, "kinetic_energy": "O 93%"}, {"frequency_cm-1": 335, "symmetry": "B2 (∥ b)", "relative_intensity": 0, "raman_active": true, "kinetic_energy": "O 67%, Ta 32%"}, {"frequency_cm-1": 340, "symmetry": "B1 (∥ a)", "relative_intensity": 2, "raman_active": true, "kinetic_energy": "O 92%"}, {"frequency_cm-1": 343, "symmetry": "A2", "relative_intensity": null, "raman_active": true, "kinetic_energy": "O 87%"}, {"frequency_cm-1": 345, "symmetry": "A1 (∥ c)", "relative_intensity": 9, "raman_active": true, "kinetic_energy": "O 95%", "motion": "bends B₂O₅ groups"}, {"frequency_cm-1": 392, "symmetry": "B2 (∥ b)", "relative_intensity": 0, "raman_active": true, "kinetic_energy": "O 95%", "motion": "bends B₂O₅ groups"}, {"frequency_cm-1": 524, "symmetry": "B1 (∥ a)", "relative_intensity": 7, "raman_active": true, "kinetic_energy": "O 71%, B 23%", "motion": "bends B₂O₅ groups"}, {"frequency_cm-1": 535, "symmetry": "A1 (∥ c)", "relative_intensity": 8, "raman_active": true, "kinetic_energy": "O 88%", "motion": "bends B₂O₅ groups"}, {"frequency_cm-1": 556, "symmetry": "A2", "relative_intensity": null, "raman_active": true, "kinetic_energy": "O 70%, B 27%", "motion": "bends B₂O₅ groups"}, {"frequency_cm-1": 589, "symmetry": "B2 (∥ b)", "relative_intensity": 3, "raman_active": true, "kinetic_energy": "O 84%", "motion": "bends B₂O₅ groups"}, {"frequency_cm-1": 633, "symmetry": "B2 (∥ b)", "relative_intensity": 69, "raman_active": true, "kinetic_energy": "O 94%", "motion": "stretches Ta–O"}, {"frequency_cm-1": 637, "symmetry": "A1 (∥ c)", "relative_intensity": 0, "raman_active": true, "kinetic_energy": "O 97%", "motion": "stretches Ta–O"}, {"frequency_cm-1": 645, "symmetry": "B1 (∥ a)", "relative_intensity": 7, "raman_active": true, "kinetic_energy": "O 81%, B 18%", "motion": "bends B₂O₅ groups"}, {"frequency_cm-1": 654, "symmetry": "A2", "relative_intensity": null, "raman_active": true, "kinetic_energy": "O 81%, B 18%", "motion": "bends B₂O₅ groups"}, {"frequency_cm-1": 672, "symmetry": "A2", "relative_intensity": null, "raman_active": true, "kinetic_energy": "B 81%, O 19%", "motion": "bends B₂O₅ groups"}, {"frequency_cm-1": 672, "symmetry": "B1 (∥ a)", "relative_intensity": 0, "raman_active": true, "kinetic_energy": "B 81%, O 19%", "motion": "bends B₂O₅ groups"}, {"frequency_cm-1": 691, "symmetry": "A1 (∥ c)", "relative_intensity": 3, "raman_active": true, "kinetic_energy": "B 54%, O 45%", "motion": "bends B₂O₅ groups"}, {"frequency_cm-1": 702, "symmetry": "B2 (∥ b)", "relative_intensity": 3, "raman_active": true, "kinetic_energy": "B 55%, O 45%", "motion": "bends B₂O₅ groups"}, {"frequency_cm-1": 728, "symmetry": "A1 (∥ c)", "relative_intensity": 0, "raman_active": true, "kinetic_energy": "O 71%, B 29%", "motion": "bends B₂O₅ groups"}, {"frequency_cm-1": 730, "symmetry": "B2 (∥ b)", "relative_intensity": 0, "raman_active": true, "kinetic_energy": "O 69%, B 30%", "motion": "bends B₂O₅ groups"}, {"frequency_cm-1": 933, "symmetry": "B2 (∥ b)", "relative_intensity": 0, "raman_active": true, "kinetic_energy": "O 81%, B 17%", "motion": "stretches B–O symmetrically"}, {"frequency_cm-1": 938, "symmetry": "A1 (∥ c)", "relative_intensity": 0, "raman_active": true, "kinetic_energy": "O 77%, B 22%", "motion": "stretches B–O symmetrically"}, {"frequency_cm-1": 1065, "symmetry": "A2", "relative_intensity": null, "raman_active": true, "kinetic_energy": "O 94%", "motion": "stretches B–O symmetrically"}, {"frequency_cm-1": 1080, "symmetry": "B1 (∥ a)", "relative_intensity": 4, "raman_active": true, "kinetic_energy": "O 98%", "motion": "stretches B–O"}, {"frequency_cm-1": 1199, "symmetry": "B1 (∥ a)", "relative_intensity": 73, "raman_active": true, "kinetic_energy": "B 61%, O 39%", "motion": "stretches B–O"}, {"frequency_cm-1": 1202, "symmetry": "A2", "relative_intensity": null, "raman_active": true, "kinetic_energy": "B 60%, O 40%", "motion": "stretches B–O antisymmetrically"}, {"frequency_cm-1": 1315, "symmetry": "A2", "relative_intensity": null, "raman_active": true, "kinetic_energy": "B 70%, O 30%", "motion": "stretches B–O antisymmetrically"}, {"frequency_cm-1": 1319, "symmetry": "B1 (∥ a)", "relative_intensity": 37, "raman_active": true, "kinetic_energy": "B 74%, O 26%", "motion": "stretches B–O antisymmetrically"}, {"frequency_cm-1": 1329, "symmetry": "A1 (∥ c)", "relative_intensity": 100, "raman_active": true, "kinetic_energy": "B 76%, O 24%", "motion": "stretches B–O antisymmetrically"}, {"frequency_cm-1": 1353, "symmetry": "B2 (∥ b)", "relative_intensity": 0, "raman_active": true, "kinetic_energy": "B 69%, O 31%", "motion": "stretches B–O symmetrically"}, {"frequency_cm-1": 1369, "symmetry": "A1 (∥ c)", "relative_intensity": 4, "raman_active": true, "kinetic_energy": "B 65%, O 35%", "motion": "stretches B–O"}, {"frequency_cm-1": 1519, "symmetry": "B2 (∥ b)", "relative_intensity": 11, "raman_active": true, "kinetic_energy": "B 67%, O 33%", "motion": "stretches B–O antisymmetrically"}]}, "structure": {"cell": {"a": 7.429, "b": 3.91, "c": 9.285}, "sites": [["K", "2a", 0, 0.0279, 0], ["Ta", "2a", 0, 0.3125, 0.3923], ["B", "4b", 0.1661, 0.5156, 0.6808], ["O", "2a", 0, 0.5433, 0.7513], ["O", "2a", 0, 0.8414, 0.3929], ["O", "4b", 0.1833, 0.3617, 0.5509], ["O", "4b", 0.191, 0.3407, 0.2478]], "relaxed_in": "r²SCAN", "starting_structure": "a calculated one from the Materials Project"}, "ground_state": {"method": "r²SCAN", "program": "dft", "energy_above_hull_meV_per_atom": 13, "magnetic_order": "none"}, "notes_on_the_results": {"notes": ["The Born charges, as means over directions and each element's atoms, are 1.23 for K, 6.74 for Ta, 2.46 for B and −2.15 for O. A line's dipole needn't follow from the mean Born charges, since their principal values run from 0.75 to 4.10 for B and from −6.07 to −0.61 for O.", "The lowest vibration at Γ, at 13i cm⁻¹, is too near zero to tell whether the crystal would distort."]}, "run_times": {"this_property": ["r²SCAN DFPT Γ-point phonons, permittivity and Born charges with their ground state (20 atoms, 40 k-points, further k-points of its own for the field's response): 42 s on 16 vCPUs (AMD EPYC)."]}}